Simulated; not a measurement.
{"formula": "Sr2ScPt4Al3", "space_group": "P-4m2", "property": "orbital make-up of the electronic states", "method": {"name": "r²SCAN, with Löwdin's projections of the states", "program": "our DFT code", "known_error": "In our tests on 61 crystals, our DFT code and VASP agreed within 0.05 eV on a centre and 1 point on a share nine times in ten, but another choice of orbitals often changes a share by 10 to 60% of itself, and typically moves a centre by 0.1 eV, or by 0.3 for an early metal's d and 0.7 for a metal's p."}, "notes": ["Our DFT code projects the states on free atoms' orbitals, made orthogonal by Löwdin's method, and our own script averages over energy, so counts and shares are approximate.", "A shell's centre is the mean energy of the middle 80% of its filled states, over all its element's atoms, and its marks are the means around their 10% and 90% points. Its count includes its share of the bonds, so a formally empty shell has one too.", "Energies are from the Fermi level, and states are counted down to −12 eV, or −17 for Sc 3d and Al 3p. A shell may have gaps between its marks, so its centre is a mean and needn't be a level. Weight in a distant band can pull a mark far out, and the centre too.", "Densities of states are of both spins, and are converged to about 5%, except beside narrow peaks and in dips. Those at the Fermi level are averaged over about 0.1 eV, so beside a steep edge they take in its tail.", "The rest of the states lies in shells that aren't named, such as most elements' outer s, or in no orbital, as between the atoms. Most metals' empty p shells aren't projected on, so their neighbours' counts and shares take in part of that weight.", "The empty d shell of Sr is projected on for the shares, and not for the counts.", "The d shells of Sr and Sc are wide enough to take in part of the neighbours' states, so their weight in the filled states and at the Fermi level can be too high.", "These states are calculated without spin–orbit coupling, which would split Pt 5d."], "values": {"filled_shells": {"Sc 3d": {"electrons_per_atom": 1.8, "centre_eV": -2.6, "lower_mark_eV": -4.8, "upper_mark_eV": -0.2}, "Pt 5d": {"electrons_per_atom": 9.1, "centre_eV": -3.72, "lower_mark_eV": -5.0, "upper_mark_eV": -2.6}, "Al 3p": {"electrons_per_atom": 2.3, "centre_eV": -3.14, "lower_mark_eV": -5.7, "upper_mark_eV": -0.4}}, "states_at_the_fermi_level_per_eV_per_atom": 0.49, "mean_states_per_eV_per_atom_in_ranges_from_the_fermi_level": {"−1.5 to 0 eV": 0.38, "−0.3 to 0 eV": 0.55, "0 to 0.3 eV": 0.52, "0 to 1.5 eV": 0.59}, "shares_at_the_fermi_level_percent": {"Al 3p": 31, "Pt 5d": 21, "Sr 4d": 17, "Sc 3d": 14, "the rest": 17}, "states_at_the_fermi_level_per_eV_per_atom_of_its_element": {"Sr 4d": 0.41, "Sc 3d": 0.69, "Pt 5d": 0.26, "Al 3p": 0.5}}, "structure": {"cell": {"a": 4.388, "c": 10.659}, "sites": [["Sr", "2g", 0, 0.5, 0.2641], ["Sc", "1a", 0, 0, 0], ["Pt", "1c", 0.5, 0.5, 0.5], ["Pt", "1d", 0, 0, 0.5], ["Pt", "2g", 0, 0.5, 0.8578], ["Al", "1b", 0.5, 0.5, 0], ["Al", "2g", 0, 0.5, 0.6161]], "relaxed_in": "r²SCAN", "starting_structure": "a calculated one from the Alexandria database"}, "ground_state": {"method": "r²SCAN", "program": "our DFT code", "energy_above_hull_meV_per_atom": 33, "magnetic_order": "none"}, "notes_on_the_results": {"notes": ["Within 1.5 eV of the Fermi level the density of states, per eV and atom and averaged over about 0.1 eV, is highest (0.90) at +0.95 eV. It stays above half of that from −0.47 to +1.33 eV. Within 1.5 eV of the Fermi level it is lowest (0.20) at −1.10 eV."]}, "run_times": {"this_property": ["Our DFT code, r²SCAN single point with density of states, 2 runs (10 atoms, 256 k-points, 1,575-point k-mesh for the density of states): 26 s each on 16 vCPUs (AMD EPYC).", "Of these, the runs added for the analysis of the shells (methods run: r²SCAN) used 6.9 vCPU-minutes.", "Of these, the runs added for the analysis of the Fermi level (methods run: r²SCAN) used 6.9 vCPU-minutes.", "A calculation may also rest on runs that weren't added for it."]}}